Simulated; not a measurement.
{"formula": "Cs2KErF6", "space_group": "I4/m", "property": "relaxed structure and formation energy", "method": {"name": "r²SCAN", "program": "our DFT code", "known_error": "On compounds of trivalent lanthanides with 4f in the core in our tests, it missed measured volumes by 1.5% and five formation enthalpies by 0.1 eV per atom on average. Its competing phases and elements may have used any of our builds. Put on one zero, their energies agreed within 0.13 meV per atom in nine of ten, but about one magnetic run in fifty ended in another state."}, "notes": ["A learned potential took the relaxation's first steps, and DFT finished it. No distortion of lower symmetry was looked for, except any that an order of spins or orbitals brings, so the crystal may be unstable against one.", "The hull is built from a list of measured and predicted phases of these elements, in the same method. Most of those were relaxed by a learned potential and then loosely by DFT, which in a few left the potential's cell as it was.", "A label such as F1 counts that element's sites, in the structure's order.", "The formation energy is relative to bcc Cs, bcc K, hcp Er (taken without spin, though weak 5d moments would lower that metal by about 20 meV per atom in r²SCAN with 4f frozen) and F₂ molecules.", "Er is calculated as trivalent, with its 4f electrons held in the core, so their moment and levels are left out. Its PAW file is pslibrary's, regenerated with an added f projector that was set by agreement with VASP.", "Holding 4f in the core leaves false steps in formation energy from one lanthanide to the next. The energy above the hull mostly cancels these steps. A frozen 4f shell overstates the lanthanides' contraction. In our r²SCAN tests against measured cells, insulators' volumes were typically 2% too large with Pr or Nd and 1 to 2% too small with Dy to Tm, against 0.5% too large with Y, La or Lu.", "The gap in r²SCAN is usually too narrow, but the 4f levels that are left out, above all Pr's and Tb's, can really lie inside a wide gap, and make the real one narrower still."], "caution": "Some of these results are doubtful; see the notes after them.", "values": {"formation_energy_eV_per_atom": -3.631, "energy_above_hull_meV_per_atom": 0, "band_gap_eV": 7.59, "gap_is_direct": false, "least_direct_gap_eV": 7.62, "density_g_per_cm3": 4.71, "volume_Å3_per_atom": 20.66, "magnetic_order_without_4f_moments": "none", "dimensions_of_bonding": 3, "is_polar": false, "nearest_neighbours_Å": {"Er–F": 2.14, "K–F": 2.57, "Cs–F": 3.14}, "neighbours": {"Cs": "12 F (4 at 3.14, 4 at 3.32 and 4 at 3.54 Å) [CsF₁₂ cuboctahedron]", "K": "6 F (4 at 2.57 and 2 at 2.58 Å) [KF₆ octahedron]", "Er": "6 F at 2.14 Å [ErF₆ octahedron]", "F1": "1 Er at 2.14 Å, 1 K at 2.58 Å and 4 Cs at 3.32 Å", "F2": "1 Er at 2.14 Å, 1 K at 2.57 Å and 4 Cs (2 at 3.14 and 2 at 3.54 Å)"}, "lowest_mixture_of_other_formulas": [{"formula": "Cs3ErF6", "space_group": "C2/m", "share_of_atoms": 0.667, "formation_energy_eV_per_atom": -3.593, "structure_is_from": "Alexandria"}, {"formula": "K2ErF5", "space_group": "Pnma", "share_of_atoms": 0.267, "formation_energy_eV_per_atom": -3.803, "structure_is_from": "the Materials Project"}, {"formula": "KF", "space_group": "Fm-3m", "share_of_atoms": 0.067, "formation_energy_eV_per_atom": -2.929, "structure_is_from": "the Materials Project"}], "energy_above_that_mixture_meV_per_atom": -26}, "structure": {"cell": {"a": 6.617, "c": 9.44}, "sites": [["Cs", "4d", 0, 0.5, 0.25], ["K", "2a", 0, 0, 0], ["Er", "2b", 0, 0, 0.5], ["F", "4e", 0, 0, 0.2729], ["F", "8h", 0.2426, 0.3036, 0]], "relaxed_in": "r²SCAN", "before_relaxation": {"source": "a calculated one from the Open Quantum Materials Database", "space_group": "P-1", "cell": {"a": 6.466, "b": 6.471, "c": 6.5, "alpha": 60.35, "beta": 60.33, "gamma": 89.98}, "sites": [["Cs", "2i", 0.2497, 0.7486, 0.5002], ["K", "1a", 0, 0, 0], ["Er", "1e", 0.5, 0.5, 0], ["F", "2i", 0.2273, 0.3105, 0.0019], ["F", "2i", 0.265, 0.2798, 0.461], ["F", "2i", 0.3179, 0.7781, 0.9866]]}}, "notes_on_the_results": {"notes": ["The crystal's relaxation began in space group P-1 with 10 atoms in the primitive cell, and ended within 0.03 Å of the higher symmetry of space group I4/m.", "Another structure of this formula, one built by analogy with a form of Cs₂KYF₆, in space group Fm-3m, lies 1 meV per atom above the crystal, which counts as a tie, and has nearly the same volume.", "No moments survive from a start with parallel spins.", "The band gap is indirect, from the zone-boundary point k = (0, 0, 1) to Γ. The least direct gap lies at Γ. Here k is in the reciprocal axes of the conventional cell."]}, "run_times": {"relaxation_and_ground_state": ["The learned potential PET-OMat, first guess at the structure, which DFT may not use (10 atoms): 11 s on 4 vCPUs (AMD EPYC).", "Our DFT code, r²SCAN single point (10 atoms, 48 k-points, spin-polarised): 15 s on 4 vCPUs (Intel Xeon).", "Our DFT code, r²SCAN relaxation, 2 runs (10 atoms): 18 s (6×6×6 k-mesh, 2 steps) and 22 s (48 k-points, 9 steps) on 16 vCPUs (Intel Xeon).", "Our DFT code, r²SCAN single point with band energies (10 atoms, 48 k-points, bands at 228 k-points): 13 s on 16 vCPUs (Intel Xeon).", "Our DFT code, r²SCAN single point with band energies (10 atoms, 48 k-points, bands at 44 k-points): 14 s on 4 vCPUs (Intel Xeon).", "Together these used 17 vCPU-minutes."]}}